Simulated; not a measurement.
{"formula": "Tl3SbSe3", "space_group": "P2_13", "property": "spin–orbit splittings at the band edges", "method": {"name": "r²SCAN with spin–orbit coupling", "program": "dft", "known_error": "In our tests on 11 semiconductors with no atom heavier than tellurium, r²SCAN's split-off energies were typically 5% under the measured ones (in Carrier and Wei, arXiv:cond-mat/0403409), while its gaps are usually too narrow, and its spin splittings have had only one test against measurement (Sakano et al., arXiv:1205.3005)."}, "notes": ["The bands, and so the gap, were made self-consistent with spin–orbit coupling, with no atom moved.", "Coordinates of k are in the reciprocal axes of the conventional cell.", "The remaining notes are on the crystal's structure and ground state.", "The gap in r²SCAN+rVV10 is typically 20 to 30% too narrow, by our tests.", "With spin–orbit coupling a gap in r²SCAN+rVV10 is usually too narrow, so it needn't be nearer the real one than the gap without."], "caution": "The crystal's structure or ground state is in some doubt; see the notes after the results.", "values": {"r²SCAN_gap_without_the_coupling_eV": 1.28, "r²SCAN_gap_with_the_coupling_eV": 1.14, "valence_top_at": "near k = (0.42, 0.42, 0.42)", "conduction_bottom_at": "near k = (0.4, 0, 0.1)", "valence_spin_splitting_meV": 15, "conduction_spin_splitting_meV": 65}, "structure": {"cell": {"a": 9.45}, "sites": [["Tl", "4a", 0.0505, 0.0505, 0.0505], ["Tl", "4a", 0.5905, 0.5905, 0.5905], ["Tl", "4a", 0.8052, 0.8052, 0.8052], ["Sb", "4a", 0.3021, 0.3021, 0.3021], ["Se", "12b", 0.0529, 0.2368, 0.3962]], "relaxed_in": "r²SCAN+rVV10", "starting_structure": "a calculated one from the Materials Project"}, "ground_state": {"method": "r²SCAN+rVV10", "program": "dft", "energy_above_hull_meV_per_atom": 0, "magnetic_order": "none"}, "notes_on_the_results": {"notes": ["Without the coupling, neither edge is a threefold level that lies clear of the other bands, so no split-off energy is given.", "Spins at the valence edge: the next level's spin isn't opposed to the edge's. The edge and the nearest level with an opposed spin lie 15 meV apart. The edge lies 0.096 Å⁻¹ from R, where time reversal makes them meet, and 45 meV higher than the band there. That is more than the splitting, so the edge has been moved by something else, and no linear coefficient describes it.", "Spins at the conduction edge: the band's two branches lie 65 meV apart. The edge lies 0.098 Å⁻¹ from X, where time reversal makes them meet, and 56 meV lower than the band there. The mean of the two branches is lower at the edge too, and without the coupling the edge already lies 0.06 Å⁻¹ from X. So it has been moved by something besides the splitting, and no linear coefficient describes it. Close to X the band's branches part by 2αk, with α of 1.25 eV Å along [1 0 0] and next to nothing across it, which doesn't count as the edge's.", "The remaining notes are on the crystal's structure and ground state.", "Learned potentials relaxed some other structures of this formula and put them higher, and DFT didn't calculate them, so one may still be lower.", "The ground state's band edges weren't searched for again with spin–orbit coupling, so its gap with that may be too wide."]}, "run_times": {"this_property": ["r²SCAN single point, 2 runs (28 atoms): 28 s (3×3×3 k-mesh) and 43 s (54 k-points) on 4 vCPUs (AMD EPYC).", "r²SCAN single point with band energies, 4 runs (28 atoms, 3×3×3 k-mesh): from 13 s (bands at 7 k-points) to 32 s (bands at 20 k-points) on 16 vCPUs (AMD EPYC), summing to 1.7 min.", "r²SCAN+SOC single point with band energies (28 atoms, 3×3×3 k-mesh, with a search for the band edges over many further k-points): 3.5 min on 16 vCPUs (AMD EPYC).", "Together these used 88 vCPU-minutes."]}}